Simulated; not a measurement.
{"formula": "Ba(O2)3", "space_group": "Pbca", "property": "electric field gradients and quadrupole couplings", "method": {"name": "r²SCAN", "program": "dft", "known_error": "In our tests on 74 crystals, none a known magnet or with a U, 83 quadrupole couplings lay typically 10% from the measured ones, but small ones can be far off, and in four salts with nearly degenerate d orbitals Fe's Mössbauer splittings were mostly 1.6 to 3 times too large."}, "notes": ["The gradients are for atoms at rest. Vzz is the tensor's principal value of largest size. A coupling is the size of eQVzz/h, for the isotope's tabulated quadrupole moment Q (Stone, IAEA, INDC(NDS)-0833, 2021). A site's number counts its element's sites in the structure's order.", "The gradients are those of the magnetic state, whose order, uneven filling of the orbitals or slight distortion can give a site a gradient or an asymmetry that the structure's symmetry forbids. Where it makes a site's atoms differ, the largest is given. An NQR line leaves out the hyperfine field of that order, which would split it.", "The remaining notes are on the crystal's structure and ground state.", "r²SCAN can give a metal moments that are too large, or that the real one lacks, and can choose the wrong order."], "caution": "Some of these results are doubtful; see the notes after them.", "structure": {"cell": {"a": 7.275, "b": 7.117, "c": 16.844}, "sites": [["Ba", "8c", 0.0484, 0.2445, 0.146], ["O", "8c", 0.0813, 0.6951, 0.5149], ["O", "8c", 0.1416, 0.8369, 0.2229], ["O", "8c", 0.182, 0.0593, 0.3858], ["O", "8c", 0.1146, 0.6544, 0.2107], ["O", "8c", 0.1966, 0.0629, 0.8698], ["O", "8c", 0.1647, 0.5618, 0.5484]], "relaxed_in": "r²SCAN", "starting_structure": "a calculated one from the Materials Project"}, "values": {"sites": {"Ba": {"Vzz_1e21_V_per_m2": 6.59, "asymmetry": 0.21, "isotope": "137Ba", "quadrupole_coupling_size_MHz": 37.6, "highest_NQR_line_MHz": 18.9}, "O1": {"Vzz_1e21_V_per_m2": 19.1, "asymmetry": 0.69, "Vzz_axis": "towards a neighbouring O", "isotope": "17O", "quadrupole_coupling_size_MHz": 11.8, "highest_NQR_line_MHz": 3.3}, "O2": {"Vzz_1e21_V_per_m2": -23.1, "asymmetry": 0.95, "Vzz_axis": "at 90° to its shortest bond (to O)", "isotope": "17O", "quadrupole_coupling_size_MHz": 14.3, "highest_NQR_line_MHz": 3.81}, "O3": {"Vzz_1e21_V_per_m2": 18.2, "asymmetry": 0.59, "Vzz_axis": "towards a neighbouring O", "isotope": "17O", "quadrupole_coupling_size_MHz": 11.3, "highest_NQR_line_MHz": 3.19}, "O4": {"Vzz_1e21_V_per_m2": -23.1, "asymmetry": 0.92, "Vzz_axis": "at 90° to its shortest bond (to O)", "isotope": "17O", "quadrupole_coupling_size_MHz": 14.3, "highest_NQR_line_MHz": 3.84}, "O5": {"Vzz_1e21_V_per_m2": 18.1, "asymmetry": 0.59, "Vzz_axis": "towards a neighbouring O", "isotope": "17O", "quadrupole_coupling_size_MHz": 11.2, "highest_NQR_line_MHz": 3.17}, "O6": {"Vzz_1e21_V_per_m2": 19.0, "asymmetry": 0.62, "Vzz_axis": "towards a neighbouring O", "isotope": "17O", "quadrupole_coupling_size_MHz": 11.8, "highest_NQR_line_MHz": 3.32}}}, "ground_state": {"method": "r²SCAN", "program": "dft", "energy_above_hull_meV_per_atom": 84, "magnetic_order": "ferrimagnetic", "kind_of_order_is_decided_in_this_method": false}, "notes_on_the_results": {"notes": ["By Löwdin's projections, O1's p orbital along the axis of Vzz holds 1.13 electrons, and the two across it 1.58 each on average; O2's p orbital along the axis of Vzz holds 1.86 electrons, and the two across it 1.29 each on average; O4's p orbital along the axis of Vzz holds 1.87 electrons, and the two across it 1.28 each on average. These counts move charge from anions to cations, so they compare only between sites with like neighbours, and to about 0.03 electron. In our tests such counts followed large changes of a gradient, but not always those of about 10%.", "At Ba, a coarser mesh of k-points may change the gradient by up to a quarter, or by 0.04 × 10²¹ V/m² where it is small.", "Where the asymmetry is near 1, Vzz's sign and axis say little.", "The remaining notes are on the crystal's structure and ground state.", "The crystal's relaxation moved far from the starting structure.", "Started from a learned potential's guess instead, DFT relaxes the crystal into another form, with space group Pbca and 16.20 Å³ per atom, which is 9 meV per atom lower.", "Another structure of this formula, one from the Materials Project in space group Pbca too but with its atoms arranged differently, lies 13 meV per atom below the crystal.", "The crystal's O₂ or O₃ groups have unpaired electrons, which r²SCAN spreads into a band. The superoxides of K, Rb and Cs are really insulators (Kováčik et al., 2012, arXiv:1206.1423), and this crystal may well be one too."]}, "run_times": {"this_property": ["r²SCAN single point with electric field gradients, 2 runs (56 atoms, spin-polarised): 99 s (60 k-points) and 2.9 min (150 k-points) on 16 vCPUs (AMD EPYC).", "r²SCAN single point (56 atoms, 100 k-points, spin-polarised): 3.8 min on 16 vCPUs (AMD EPYC).", "Together these used 2.2 vCPU-hours."]}}